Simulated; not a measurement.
{"formula": "Ba2Pd4Sn3As", "space_group": "P-4m2", "property": "optical response and colour of a metal", "method": {"name": "r²SCAN", "program": "dft", "known_error": "In our tests on 21 metals, its reflectance near 633 nm missed the measured one by 4 percentage points in the median, but by 19 to 28 in copper, TiN and AuAl₂, and in an earlier test by 38 in VN."}, "notes": ["The spectrum is that of independent particles, without local fields or spin–orbit coupling. The free electrons' damping isn't calculated, but taken as 0.1 eV. The transitions between bands are smeared by 0.1 eV, and their lifetimes, which would smooth peaks and dips, are left out.", "A reflectance is a flat surface's at normal incidence, and the colour is that of its mirror reflection in daylight. They and ε are means over polarisations. The film is free-standing and has that mean ε, and the sunlight is AM1.5G. The sphere is far smaller than the wavelength, and a value for a range is a mean over photon energy.", "The lowest plasmon is taken as the first energy at which ε₁ rises through zero with an ε₂ under 2, or under 5 if that zero is sharp. The strongest peak of energy loss can lie far higher. Over 8 eV ε₁ often grazes zero, so the plasmon can be many eV wide, and another zero could have counted. Its energy hasn't been tested against measurement."], "structure": {"cell": {"a": 4.775, "c": 10.471}, "sites": [["Ba", "2g", 0, 0.5, 0.2564], ["Pd", "1a", 0, 0, 0], ["Pd", "1b", 0.5, 0.5, 0], ["Pd", "2g", 0, 0.5, 0.6184], ["Sn", "1c", 0.5, 0.5, 0.5], ["Sn", "2g", 0, 0.5, 0.8827], ["As", "1d", 0, 0, 0.5]], "relaxed_in": "r²SCAN", "starting_structure": "a calculated one from the Alexandria database"}, "values": {"unscreened_plasma_energy_of_free_electrons_eV": 3.78, "least_unscreened_plasma_energy_over_polarisations_eV": 2.27, "polarisation_of_plasmon_and_onset": "across c", "lowest_plasmon_eV": 11.26, "interband_onset_eV": null, "reflectance_percent": {"450 nm": 36, "550 nm": 54, "633 nm": 65, "650 nm": 66}, "permittivity_at_633_nm": {"ε1": -8.4, "ε2": 10}, "interband_ε2": {"0.5 eV": 76, "0.75 eV": 48, "1 eV": 27, "1.25 eV": 35, "1.5 eV": 22, "2 eV": 9.4, "3 eV": 6.5, "5 eV": 6.5}, "plasmonic_quality_−ε1/ε2_at_633_nm": 0.83, "colour_CIELAB": {"L*": 79, "a*": 3, "b*": 20, "C*": 20}, "sunlight_absorbed_by_an_opaque_piece_percent": 39, "daylight_through_a_10_nm_film_percent": 46, "width_of_hyperbolic_range_eV": 0.0, "absorption_of_a_small_sphere_in_water_um2_per_um3": {"400 to 700 nm": 31, "700 to 1350 nm": 4.8}, "mean_interband_ε2_from_800_to_2500_nm": 38}, "ground_state": {"method": "r²SCAN", "program": "dft", "energy_above_hull_meV_per_atom": 48, "magnetic_order": "none"}, "notes_on_the_results": {"notes": ["The free electrons' plasma energy is 3.78 eV (4.3 across c and 2.3 along c). The plasmon is given for light polarised across c, where the crystal conducts best. That polarisation's ε₁ first rises through zero at 2.60 eV, but with an ε₂ of 6.7 that is too damped to count as a plasmon. The lowest zero that is sharp, or has little loss, is the plasmon at 11.26 eV.", "Up to 8 eV, the mean ε₂ of the transitions between bands has local peaks of 82 at 0.4 eV and 8.2 at 4.6 eV. For light polarised across c, the ε₂ of the transitions between bands is already over 1 at 0.3 eV, the lowest energy that is looked at, so no onset is given. A clear window, in which it stays under 1 just above the plasmon, is looked for only where the plasmon lies under 5 eV.", "At 633 nm, depending on the polarisation, it reflects 66% across c and 63% along c, a contrast of 3 points.", "The absorption of a small sphere of it in water has no strong, clear peak between 0.5 and 5 eV, but rises to 66 μm² per μm³ by 5 eV. The sphere's plasmon needs ε₁ near −3.5 and a small ε₂.", "From 0.3 eV, the lowest energy that is looked at, to 1.28 eV, ε₁ is negative for one polarisation and positive for another, and that is the widest of several such stretches. But to count as hyperbolic it has to be larger in size than ε₂ in both, and no such range is 0.05 eV wide. Within that stretch it comes nearest at 1.07 eV, where ε is −17 + 29i across c and 19 + 33i along c."]}, "run_times": {"this_property": ["r²SCAN single point with independent-particle optics (10 atoms, 294 k-points, 147-point k-mesh for the optics, 175 bands, k·p interpolation between the k-points): 2.0 min on 4 vCPUs (AMD EPYC)."]}}